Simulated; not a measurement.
{"formula": "GdNi5", "space_group": "P6/mmm", "property": "plasma frequency and Fermi velocity", "method": {"name": "r²SCAN", "program": "The DFT code and BoltzTraP2 26.3.1", "known_error": "In our tests on 28 metals, its plasma frequencies missed the measured ones by 13% in the median and were mostly too high, most of all in the magnets Fe and FeSn, at 1.7 and 2.6 times the measured."}, "notes": ["BoltzTraP2 interpolated the bands from 216 irreducible k-points. The sums over the Fermi surface are at 300 K, without spin–orbit coupling. The plasma frequency is Drude's, unscreened. All electrons are taken to have one mean free path λ, which isn't calculated. Correlations that make electrons heavier are left out.", "These are the figures of the magnetic order that is given, and can change much with that order.", "The remaining notes are on the crystal's structure and ground state.", "r²SCAN can give a metal moments that are too large, or that the real one lacks, and can choose the wrong order."], "values": {"plasma_frequency_eV": 4.35, "rms_fermi_velocity_1e5_m_per_s": 3.7, "resistivity_times_mean_free_path_1e-16_ohm_m2": 10.9, "lowest_plasma_frequency_eV": 4.13, "highest_plasma_frequency_eV": 4.76, "resistivity_times_mean_free_path_along_best_axis_1e-16_ohm_m2": 8.8, "resistivity_times_mean_free_path_along_worst_axis_1e-16_ohm_m2": 12.3, "spin_polarisation_of_current_percent": -5}, "structure": {"cell": {"a": 4.859, "c": 3.917}, "sites": [["Gd", "1a", 0, 0, 0], ["Ni", "2c", "1/3", "2/3", 0], ["Ni", "3g", 0.5, 0, 0.5]], "relaxed_in": "r²SCAN", "starting_structure": "a measured one from the Crystallography Open Database"}, "ground_state": {"method": "r²SCAN", "program": "dft", "energy_above_hull_meV_per_atom": 0, "magnetic_order": "ferrimagnetic"}, "notes_on_the_results": {"notes": ["The plasma frequency is 4.13 eV in the ab plane and 4.76 along c, with a root mean square of 4.35.", "The resistivity times λ is 12.3 × 10⁻¹⁶ Ω m² in the ab plane and 8.80 along c, with a harmonic mean of 10.9.", "The mean plasma frequency is 2.99 eV for the majority spin and 3.16 eV for the minority spin, which add in squares. In these sums the two spins have 0.55 and 0.16 states per eV and atom, with root-mean-square velocities of 2.88 and 5.70 × 10⁵ m/s. With one relaxation time, the current's spin polarisation is 5%, in favour of the minority spin."]}, "run_times": {"this_property": ["r²SCAN single point with band energies (6 atoms, 1,300 k-points, bands at 98 k-points, spin-polarised): 22 s on 4 vCPUs (AMD EPYC).", "r²SCAN single point with band energies, 2 runs (6 atoms, 1,300 k-points, spin-polarised): 8 s (bands at 216 k-points) and 13 s (bands at 320 k-points) on 16 vCPUs (AMD EPYC).", "BoltzTraP2, band interpolation and Boltzmann transport, 2 runs (6 atoms, 12 bands): 11 s (98 irreducible k-points) and 12 s (216 irreducible k-points) on 4 vCPUs (Intel Xeon).", "Together these used 8.6 vCPU-minutes."]}}